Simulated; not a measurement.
{"formula": "AgAuTeSe3", "space_group": "P2_1/m", "property": "point defect", "of": {"defect": "Ag vacancy"}, "method": {"name": "HSE06 supercell at one k-point, with the atoms held where r²SCAN+rVV10 left them after a search in PBEsol, and corrected for its size", "program": "VASP 6.6.1, with our DFT code for the band gap and the permittivities, and pydefect 0.10.1 for the correction", "known_error": "This sort of defect wasn't checked systematically, but donors' levels deeper than 0.1 eV were 0.3 eV from measured ones on average, and anion vacancies' 0.5 eV; those tests had no host whose gap r²SCAN closes."}, "notes": ["Charges from +1 to −3 were calculated, in a supercell of 48 atoms whose images lie 11.6 Å apart. There, at one mean-value k-point, away from Γ, VASP relaxed 13 defect structures with PBEsol, and then, with r²SCAN+rVV10, the best at each charge that the defect held. A relaxation stops, often at its first step in the second functional, once it is predicted to gain under 4 meV more in the first or 8 meV in the second, and that gain is counted. One that runs out of steps may have up to 50 meV left. The size correction (after Kumagai and Oba) uses a static permittivity of 11 to 28 by axis, from our DFT code's perturbation theory with r²SCAN. That functional gives this crystal next to no gap, so the permittivity is a rough one, from a coarse k-mesh that avoids the points of high symmetry, and with the response to a field in HSE06.", "A shallow level's depth isn't the hybrid's own, since the model takes its mass and permittivity from the study in r²SCAN.", "The remaining notes are on the crystal's structure and ground state.", "r²SCAN+rVV10 puts Cu's and Ag's filled d levels too high, so such a compound's gap is typically 0.6 to 1.1 eV too narrow, and can close."], "caution": "Some of these results are doubtful; see the notes after them.", "structure": {"cell": {"a": 4.437, "b": 7.856, "c": 8.646, "beta": 96.69}, "sites": [["Ag", "2e", 0.4893, 0.25, 0.6482], ["Au", "2a", 0, 0, 0], ["Te", "2e", 0.3828, 0.25, 0.9502], ["Se", "2e", 0.3977, 0.25, 0.35], ["Se", "4f", 0.0628, 0.0102, 0.2923]], "relaxed_in": "r²SCAN+rVV10", "starting_structure": "a calculated one, made by putting other elements into a structure from the Materials Project or the Crystallography Open Database and relaxing it with the learned potential PET-OMat"}, "values": {"host_band_gap_eV": 0.22, "stable_charges": [0, -1], "transition_levels": [{"charges": "0/-1", "above_valence_band_eV": 0.02, "below_conduction_band_eV": 0.21, "kind": "shallow acceptor"}]}, "ground_state": {"method": "r²SCAN+rVV10", "program": "our DFT code", "energy_above_hull_meV_per_atom": 36, "magnetic_order": "none"}, "notes_on_the_results": {"notes": ["VASP then ran HSE06 on two of the defect's structures and on the perfect cell, with the atoms held. Those are the states that were stable in r²SCAN or might become so, and the hybrid hasn't tested any other charge. The valence-band top is the perfect cell's highest level, moved by r²SCAN's step from its k-point to the true top, and the gap of 0.2 eV is HSE06's by our DFT code. Spin–orbit coupling is left out, and may narrow that gap by up to a few tenths of an eV.", "As the Fermi level rises through the gap, the defect's charge goes from 0 to −1. (0/−1) is shallow: no deeper state of its hole was found, and a hydrogen-like model with a calculated band mass of 0.33 free-electron masses binds it by roughly 0.017 eV. No positive state was found to be stable in the gap.", "Counting from the valence-band top, the study from r²SCAN+rVV10's energies, in the same gap, has (0/−1) shallow, about 0.017 eV from the valence-band top by a hydrogen-like model.", "At a charge of −1, its 3 nearest Se (at first 2.56 to 2.86 Å away) move about 0.05 Å inwards, and its nearest Te (at first 2.71 Å away) moves about 0.3 Å inwards.", "In HSE06 some of the charge is in a band at a charge of 0, so that state is left out.", "These further numbers aren't settled. A state at a charge of 0 isn't counted, since some of the charge is in a band. If it is counted, then by HSE06's own states, at 0 and −1, (0/−1) lies 0.27 eV inside the valence band. The energy of so spread a hole depends on the cell. At its one k-point, the perfect crystal's highest filled level lies 0.52 eV below the valence-band top, and the hole gains up to 0.11 eV by exchange with itself.", "With so narrow a gap in r²SCAN the bands are far from parabolic, so the band mass is rough, and so is a shallow level's depth.", "In r²SCAN+rVV10 the crystal's bands meet or nearly do, so its step to the valence-band top is rough."]}, "run_times": {"this_property": ["Our DFT code, r²SCAN single point, 2 runs (12 atoms): 9 s (45 k-points) and 44 s (300 k-points) on 4 vCPUs (Intel Xeon 6975P-C).", "Our DFT code, r²SCAN single point with band energies, 3 runs (12 atoms): from 22 s (160 k-points, bands at 10 k-points) to 40 s (160 k-points, bands at 248 k-points) on 4 vCPUs, summing to 85 s.", "Our DFT code, HSE06 single point with band energies (12 atoms, 54 k-points, bands at 7 k-points): 5.2 min on 16 vCPUs (Intel Xeon Platinum 8488C).", "Our DFT code, HSE06 single point (12 atoms, 54 k-points): 3.8 min on 16 vCPUs (AMD EPYC).", "Our DFT code, r²SCAN DFPT permittivity and Born charges with their ground state, stopped by an error (12 atoms, 45 k-points): 6.9 min on 16 vCPUs (Intel Xeon).", "Our DFT code, HSE06 DFPT permittivity and Born charges with their ground state (12 atoms, 45 k-points): 31 min on 32 vCPUs (AMD EPYC).", "Our DFT code, r²SCAN DFPT Γ-point phonons with their ground state (12 atoms, 45 k-points): 69 min on 4 vCPUs (Intel Xeon 6975P-C).", "pydefect, finite-size charge corrections, 13 runs: 2 to 5 s each on 4 vCPUs, summing to 36 s.", "Its runs, timed or not, include those on the perfect crystal, and the semilocal search for the defect's structures."]}}